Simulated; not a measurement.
{"material": "amorphous Si₇₅N₂₅ at 2.651 g/cm³", "family": "covalent amorphous films", "design": {"base": "Si", "second": "N", "second_percent": 25, "third": null, "third_percent": 0, "fourth": null, "fourth_percent": 0, "packing": 104}, "nominal_atomic_percent": {"N": 25.0, "Si": 75.0}, "method": "One cell of this glass, which learned potentials quenched from the melt and DFT then relaxed. One cell's values scatter about the glass's. Springs hindered gas molecules from forming while it was hot, and where there is Si they also hinder any O from bonding to C or H. The density is an input. So fast a quench leaves far more dangling bonds than a real film has, and the composition may really crystallise or unmix. VASP then calculated the cells in r²SCAN+rVV10 at one k-point, without spin. A cell counts as relaxed if no force is over 0.15 eV/Å. A learned potential proposes how the ions follow a strain or a field, and directions in which it slides are pinned. That can leave one cell's modulus a fifth too high. The moduli are Voigt's averages, an upper bound. Neighbours are counted within 0.4 Å of the sum of their covalent radii but not across four-membered rings, and their means are over the atoms other than hydrogen. The mean bond length averages each kind of bond's median, and leaves out bonds to hydrogen. The formation energy is from the elements' crystals and molecules, whose runs had their own cutoff and k-meshes, with no correction. The electrons' responses are plain r²SCAN's. The spectrum is of independent electrons on a finer mesh, with the empty bands raised by HSE06's shift. The index is at 633 nm, from ε∞ in a finite field, with that spectrum's dispersion. A defect's absorption can pull a cell's index below √ε∞.", "check_against_measurements": {"summary": "Against measurements on deposited films, at their measured densities, this method's mean error, and its root-mean-square error in a change, were: Young's modulus 15% high and 31% (9 cases, and 4 with no value); index 31% high and 76% (10 cases, and 7 with no value); dielectric constant κ 4% low and 23% (13 cases, and 1 with no value). Over amorphous materials of all sorts, they were 1% high and 2% for 50 bond lengths, and 1% high and 13% for 53 coordination numbers. The index did no better than predicting no change. No formation energy or thermal conductivity was compared.", "properties": {"Young's modulus": {"bar": "missed, with an error in a change of 31%, against a bar of 22% and 143% for predicting no change", "least_change_taken_as_resolved": "37%"}, "dielectric constant κ": {"bar": "missed, with an error in a change of 23%, against a bar of 15% and 40% for predicting no change", "least_change_taken_as_resolved": "27%"}, "mean bond length": {"bar": "missed, with an error in a change of 2.7% among films, against a bar of 2% and 22% for predicting no change", "least_change_taken_as_resolved": "4%"}, "mean coordination number": {"bar": "missed, with an error in a change of 13% (15% among films), against a bar of 10% and 69% for predicting no change", "least_change_taken_as_resolved": "17%"}}, "failed": {"refractive index": "an error in a change of 76%, against a bar of 3.5% and 18% for predicting no change"}}, "atoms_in_the_cell": {"N": 26, "Si": 77}, "density_g_per_cm3": 2.651, "youngs_modulus_gpa": 159.037, "mean_coordination": 3.709, "mean_bond_length_angstrom": 2.107, "formation_energy_ev_per_atom": -0.269, "pressure_gpa": 0.959, "bulk_modulus_gpa": 106.226, "shear_modulus_gpa": 63.591, "hse06_gap_between_levels_at_gamma_ev": 0.775, "failures": ["It gave no response to a field. Its Born charges missed their sum rule by over 0.1 e an atom, as a stalled run's can, and it is left out."], "structure_from_the_learned_potential": {"cubic_cell_side_angstrom": 11.654, "positions_angstrom": {"N": [[8.629, 11.395, 1.832], [6.703, 6.971, 1.5], [0.606, 4.606, 5.478], [5.782, 4.233, 1.589], [10.423, 6.293, 4.032], [10.577, 1.815, 2.199], [9.612, 5.314, 6.494], [4.494, 7.982, 8.024], [10.915, 4.612, 1.899], [8.017, 2.322, 0.849], [5.548, 8.003, 10.76], [4.474, 3.696, 5.27], [0.127, 6.37, 7.631], [8.7, 11.162, 4.623], [1.212, 7.238, 5.075], [7.894, 9.083, 0.194], [5.788, 5.815, 3.907], [2.704, 5.831, 7.117], [3.926, 7.577, 5.359], [5.52, 5.709, 6.729], [8.218, 4.915, 2.794], [9.985, 3.603, 4.304], [7.973, 8.897, 2.994], [7.99, 1.997, 3.47], [9.526, 7.034, 1.406], [7.345, 4.022, 5.335]], "Si": [[3.873, 2.917, 6.718], [2.599, 1.482, 1.092], [6.027, 0.16, 11.011], [2.588, 9.704, 3.078], [5.504, 11.194, 3.669], [2.411, 6.797, 10.316], [5.802, 4.796, 5.287], [11.626, 0.25, 11.144], [4.511, 1.513, 2.573], [10.704, 8.498, 10.015], [4.608, 11.0, 5.852], [9.114, 2.288, 7.746], [2.902, 0.812, 6.408], [9.879, 3.628, 9.583], [1.23, 1.456, 9.604], [1.265, 3.315, 4.401], [10.224, 6.63, 11.457], [6.347, 2.413, 10.204], [8.067, 10.827, 0.26], [4.029, 4.483, 1.878], [0.322, 0.83, 1.718], [6.408, 0.684, 6.625], [0.317, 5.068, 0.591], [4.608, 9.929, 1.864], [8.251, 4.265, 6.817], [1.625, 6.961, 0.875], [4.141, 8.192, 9.714], [6.103, 4.77, 10.156], [0.894, 11.254, 3.606], [3.622, 4.763, 10.196], [8.161, 7.165, 8.711], [0.777, 7.592, 8.725], [8.295, 0.026, 7.998], [6.68, 5.484, 8.018], [9.492, 11.629, 10.216], [3.587, 3.287, 3.828], [11.308, 1.622, 7.257], [3.876, 11.354, 0.166], [1.027, 9.096, 1.386], [2.659, 4.349, 8.102], [4.855, 7.304, 3.909], [9.747, 5.75, 2.531], [0.898, 1.185, 5.338], [6.248, 2.637, 1.048], [11.081, 3.262, 2.964], [0.095, 11.247, 8.417], [8.298, 3.618, 3.97], [0.482, 3.419, 8.627], [11.283, 7.72, 4.466], [10.083, 6.774, 7.355], [2.435, 3.693, 0.267], [2.427, 8.485, 5.141], [1.211, 6.002, 6.301], [5.294, 7.786, 0.824], [3.025, 10.222, 9.992], [6.486, 10.569, 9.088], [6.604, 8.899, 4.098], [8.993, 10.292, 3.145], [8.871, 1.457, 2.063], [0.849, 9.823, 10.835], [3.61, 6.739, 1.978], [5.171, 1.816, 8.272], [4.152, 6.746, 6.855], [3.166, 0.52, 8.702], [7.416, 0.705, 4.481], [7.131, 8.661, 10.295], [5.385, 9.371, 7.366], [11.151, 9.499, 3.032], [8.841, 10.318, 6.182], [6.651, 5.491, 2.404], [7.295, 8.578, 6.313], [8.598, 2.113, 10.823], [1.129, 9.445, 7.174], [10.619, 8.875, 6.387], [8.084, 7.993, 1.524], [10.59, 4.952, 5.142], [8.539, 5.423, 10.292]]}}, "structure_relaxed_by_dft": {"cubic_cell_side_angstrom": 11.654, "positions_angstrom": {"N": [[8.689, 11.409, 1.773], [6.727, 6.972, 1.485], [0.606, 4.618, 5.492], [5.814, 4.228, 1.56], [10.415, 6.302, 4.065], [10.624, 1.821, 2.234], [9.584, 5.319, 6.522], [4.501, 7.99, 8.025], [10.909, 4.613, 1.931], [8.072, 2.328, 0.802], [5.545, 7.96, 10.756], [4.456, 3.71, 5.282], [0.094, 6.392, 7.638], [8.709, 11.208, 4.576], [1.205, 7.263, 5.092], [7.904, 9.07, 0.16], [5.776, 5.808, 3.89], [2.695, 5.84, 7.141], [3.905, 7.564, 5.358], [5.521, 5.723, 6.728], [8.224, 4.931, 2.799], [9.976, 3.614, 4.323], [7.954, 8.945, 2.945], [7.998, 2.017, 3.419], [9.551, 7.043, 1.422], [7.333, 4.034, 5.327]], "Si": [[3.828, 2.935, 6.729], [2.648, 1.454, 1.092], [6.063, 0.117, 10.997], [2.613, 9.722, 3.114], [5.483, 11.258, 3.66], [2.377, 6.767, 10.303], [5.789, 4.804, 5.284], [0.067, 0.245, 11.286], [4.517, 1.541, 2.568], [10.739, 8.506, 10.096], [4.568, 10.991, 5.828], [9.046, 2.289, 7.708], [2.869, 0.812, 6.443], [9.883, 3.622, 9.541], [1.261, 1.402, 9.705], [1.282, 3.342, 4.406], [10.245, 6.613, 11.468], [6.389, 2.354, 10.162], [8.133, 10.816, 0.197], [4.042, 4.477, 1.873], [0.384, 0.818, 1.807], [6.363, 0.723, 6.57], [0.321, 5.04, 0.615], [4.634, 9.904, 1.895], [8.219, 4.265, 6.825], [1.641, 6.911, 0.885], [4.13, 8.161, 9.718], [6.094, 4.73, 10.154], [0.913, 11.23, 3.661], [3.593, 4.74, 10.197], [8.157, 7.128, 8.768], [0.753, 7.608, 8.745], [8.205, 0.038, 7.891], [6.663, 5.502, 8.026], [9.665, 11.597, 10.223], [3.594, 3.31, 3.826], [11.194, 1.677, 7.117], [3.892, 11.301, 0.159], [1.08, 9.038, 1.45], [2.613, 4.351, 8.117], [4.828, 7.292, 3.898], [9.754, 5.762, 2.559], [0.896, 1.209, 5.317], [6.316, 2.628, 1.076], [11.09, 3.281, 3.005], [11.612, 11.444, 8.427], [8.298, 3.629, 3.967], [0.485, 3.31, 8.616], [11.26, 7.738, 4.502], [10.047, 6.79, 7.373], [2.448, 3.671, 0.288], [2.415, 8.513, 5.175], [1.201, 6.019, 6.32], [5.312, 7.785, 0.834], [3.017, 10.177, 9.998], [6.527, 10.524, 9.069], [6.565, 8.904, 4.014], [9.011, 10.32, 3.107], [8.922, 1.466, 2.03], [0.893, 9.801, 10.939], [3.629, 6.716, 1.957], [5.14, 1.826, 8.262], [4.146, 6.753, 6.86], [3.169, 0.504, 8.723], [7.398, 0.736, 4.432], [7.134, 8.621, 10.28], [5.389, 9.373, 7.336], [11.16, 9.489, 3.048], [8.812, 10.324, 6.118], [6.662, 5.501, 2.393], [7.244, 8.585, 6.187], [8.642, 2.081, 10.755], [1.001, 9.504, 7.244], [10.555, 8.871, 6.386], [8.106, 7.999, 1.501], [10.573, 4.958, 5.172], [8.554, 5.405, 10.315]]}}, "run_times": ["melt and quenches on learned NEPs in LAMMPS, and an anneal on PET-MAD-S 1.6, 6 runs (97 to 103 atoms): 4,538 to 6,012 s each on 4 vCPUs (AMD EPYC).", "r²SCAN+rVV10 relaxation in VASP, 6 runs (97 to 103 atoms): 346 to 953 s each on 16 vCPUs (AMD EPYC, Intel Xeon).", "r²SCAN response to a field in VASP, 4 runs (97 to 103 atoms): 782 to 5,104 s each on 16 vCPUs (AMD EPYC).", "r²SCAN+rVV10 force constants in VASP, 3 runs (97 to 103 atoms): 390 to 863 s each on 16 vCPUs (AMD EPYC, Intel Xeon).", "r²SCAN+rVV10 elastic constants in VASP, 6 runs (97 to 103 atoms): 668 to 1,788 s each on 16 vCPUs (AMD EPYC).", "HSE06 levels in VASP, 4 runs (97 to 103 atoms): 106 to 166 s each on 16 vCPUs (AMD EPYC).", "r²SCAN optical spectrum in VASP, 4 runs (97 to 103 atoms): 375 to 860 s each on 16 vCPUs (AMD EPYC).", "a step, with no result: 10,118 s on 16 vCPUs (AMD EPYC)."]}